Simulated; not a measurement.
{"material": "Hf0.5Zr0.5O2 with Gd on 6.25% of the cation sites and compensating vacancies on 1.56% of the O sites, as a (001) film at -2% biaxial strain", "wanted": "its permittivity, stiffness and piezoelectric constants", "series": ["Hf0.5Zr0.5O2 with 2 X on cation sites and 1 anion vacancy, in a cell of 32 formula units, as a (001) film at -2% strain: the element X changes", "Hf0.5Zr0.5O2 with 2 Gd on cation sites and 1 anion vacancy, in a cell of 32 formula units, as a (001) film: the strain changes", "Fluorite oxides with 2 Gd on cation sites and 1 anion vacancy, in a cell of 32 formula units, as a (001) film at -2% strain: the host changes", "Hf0.5Zr0.5O2 with 2n Gd on cation sites and n anion vacancies, in a cell of 32 formula units, as a (001) film at -2% strain: the number n changes"], "method": "Plane-wave PAW DFT in our DFT code, at 0 K, in a neutral periodic cell of 32 formula units, Hf15Zr15Gd2O63, with a smooth cutoff centred at 570 eV (510 in HSE06). Structures were searched with the learned potential PET-MAD, and relaxed on the forces of r²SCAN+rVV10. The cations are in one fixed quasi-random arrangement. Vacancies and guest anions are on the lowest sites that a search of each stress-free phase found. The search for the tetragonal phase leans against forms in which Hf and Zr lose their eighth bond, so such a form can lie lower. The film is a bulk cell with no surfaces, whose plane is held at this strain from the same composition's stress-free polar phase (positive is tensile). It can stretch and shear out of that plane. The other phases are clamped to that plane, each in the lowest of the orientations that fit it best. One that wasn't found may last in an orientation that fits less well. The 4f shell of Gd is held in the core. Values in r²SCAN, PBEsol and LDA are each relaxed again in that functional, on its own lattice. Gaps are between the last filled and the first empty level on four k-points that include Γ, after a search for lower electronic states, and HSE06's are on the r²SCAN+rVV10 structures. Optical permittivities and Born charges are by perturbation theory, on k-points that our DFT code refines. The ions' harmonic response, the stiffness and the Berry phases are by finite differences on the k-point (¼, ¼, ¼).", "definitions": "Permittivities are relative and at fixed strain, stiffnesses are at fixed field, and piezoelectric constants are the proper ones. All are those of one domain, with no part from moving walls, hopping defects or a change of phase. Axes 1, 2 and 3 are x, y and z, which lie along or near each cell's a, b and c. In the polar phase a is the long axis, and c points along the polarisation as counted from the fluorite structure. The tetragonal phase has a cell like the fluorite's, and its fourfold axis is that of its largest shift, which is usually a. d33f is along the normal of the film, with the plane across it clamped. A mean is a third of the trace. Stiffnesses are the slopes of the stress in the strained state, and C13 is that of σ3. The effective polar frequency is that at which one vibration with all the Born charges' strength would give the ions' part of the permittivity. The shifts are means along axis 3, for a field or a strain along it, and linearity is tested only there. Coordinations are Hoppe's effective ones.", "known_errors": ["Mean errors of r²SCAN+rVV10 against measurements at room temperature, with marks that were set beforehand: monoclinic and polar fluorites' static permittivity, 17% on 4 values (mark 25%); bulk yttria-stabilised zirconia's static permittivity, 21% on 4 values (mark 20%) and 44% on 1 change with doping, which misses; doped tetragonal and cubic films' static permittivity, 41% on 6 values (mark 25%), which misses; yttria-stabilised zirconia's optical permittivity, 9% on 1 value (mark 10%).", "For HfO2 and its alloys alone, the sizes were off by these amounts: static permittivity −31 to +145% (8 values).", "For ZrO2 and its alloys alone, the sizes were off by these amounts: static permittivity −11 to +27% (6 values); optical permittivity +9% (1 value).", "Laboratories differ by up to about half on these permittivities. Stiffnesses, piezoelectric constants, strained films and uncompensated vacancies weren't checked against measurements.", "Against denser k-meshes, in one or two doped cells, the semilocal permittivities, stiffnesses and e33 moved by 0.2% at most, and the shears' e by under 2%, but the one k-point splits tetragonal HfO2's two equal principal values by up to 6%.", "In 16 polar cells VASP, along our DFT code's patterns of shifts, differed on average by 2.9% in the ions' part of ε33, 3.7% in e33 and 0.6% in C33.", "In 3 doped hafnias, the standard deviation between two or three quasi-random arrangements was 0 to 2% in the monoclinic phase's mean static permittivity, 1 to 5% in the polar one's, 18 to 39% in the tetragonal one's and 7 to 43% in e33.", "In 5 doped zirconias, the standard deviation between two or three quasi-random arrangements was 0 to 1% in the monoclinic phase's mean static permittivity, 1 to 10% in the polar one's, 2 to 7% in the tetragonal one's and 3 to 32% in e33."], "doubts": ["Some of these results are doubtful; see the notes after them."], "phases": {"polar orthorhombic (Pca2₁)": {"mean_static_permittivity": {"r²SCAN+rVV10": 21.8, "r²SCAN": 22.3, "PBEsol": 23.0, "LDA": 22.1}, "static_permittivity_normal_to_the_film": {"r²SCAN+rVV10": 24.6, "r²SCAN": 25.0, "PBEsol": 25.4, "LDA": 24.6}, "static_permittivity_11_22_33": {"r²SCAN+rVV10": [18.8, 22.1, 24.6], "r²SCAN": [19.2, 22.8, 25.0], "PBEsol": [19.8, 23.9, 25.4], "LDA": [18.9, 22.9, 24.6]}, "mean_optical_permittivity": {"r²SCAN+rVV10": 4.85, "r²SCAN": 4.83, "PBEsol": 5.27, "LDA": 5.28}, "e33_C_per_m2": {"r²SCAN+rVV10": -1.04, "r²SCAN": -0.8, "PBEsol": -0.9, "LDA": -1.19}, "e31_C_per_m2": {"r²SCAN+rVV10": -0.7, "r²SCAN": -0.78, "PBEsol": -0.59, "LDA": -0.39}, "e32_C_per_m2": {"r²SCAN+rVV10": -1.8, "r²SCAN": -1.68, "PBEsol": -1.65, "LDA": -1.71}, "e15_C_per_m2": {"r²SCAN+rVV10": 0.0, "r²SCAN": -0.03, "PBEsol": 0.01, "LDA": 0.07}, "e24_C_per_m2": {"r²SCAN+rVV10": 0.78, "r²SCAN": 0.79, "PBEsol": 0.84, "LDA": 0.87}, "d33f_pm_per_V": {"r²SCAN+rVV10": -2.69, "r²SCAN": -2.03, "PBEsol": -2.39, "LDA": -3.01}, "C11_C22_C33_GPa": {"r²SCAN+rVV10": [432, 383, 404], "r²SCAN": [421, 387, 408], "PBEsol": [415, 373, 393], "LDA": [442, 389, 409]}, "C23_C13_C12_GPa": {"r²SCAN+rVV10": [142, 140, 193], "r²SCAN": [143, 135, 187], "PBEsol": [141, 139, 189], "LDA": [148, 155, 207]}, "C44_C55_C66_GPa": {"r²SCAN+rVV10": [90, 91, 134], "r²SCAN": [88, 87, 130], "PBEsol": [83, 85, 126], "LDA": [87, 91, 134]}, "gap_eV": {"r²SCAN+rVV10": 3.79, "r²SCAN": 3.86, "PBEsol": 3.37, "LDA": 3.33, "HSE06": 4.89}, "lattice_constants_A": {"r²SCAN+rVV10": [5.163, 4.957, 5.165], "r²SCAN": [5.178, 4.969, 5.178], "PBEsol": [5.154, 4.951, 5.16], "LDA": [5.109, 4.915, 5.12]}, "what_explains_them_in_r²SCAN+rVV10": {"angles_deg": [89.6, 90.0, 90.0], "volume_per_cation_site_A3": 33.05, "density_g_per_cm3": 8.429, "by_element": {"Gd": {"coordination": 6.4, "bond_A": 2.279, "bader_charge_e": 2.19, "mean_born_charge_e": 4.07, "shift_against_O_pm_per_MV_per_cm": 1.15, "shift_against_O_pm_per_percent_of_strain": -1.78}, "Hf": {"coordination": 6.7, "bond_A": 2.116, "bader_charge_e": 2.72, "mean_born_charge_e": 5.22, "shift_against_O_pm_per_MV_per_cm": 0.8, "shift_against_O_pm_per_percent_of_strain": -0.88}, "Zr": {"coordination": 6.6, "bond_A": 2.126, "bader_charge_e": 2.68, "mean_born_charge_e": 5.3, "shift_against_O_pm_per_MV_per_cm": 0.8, "shift_against_O_pm_per_percent_of_strain": -0.82}, "O": {"coordination": 3.4, "bond_A": 2.125, "bader_charge_e": -1.36, "mean_born_charge_e": -2.64}}, "mean_stress_in_the_plane_GPa": -9.6, "anions'_mean_polar_shift_A": 0.287, "vacancies'_and_guest_anions'_sites": [{"what": "anion vacancy", "bonded_sites": ["Gd", "Hf", "Zr"], "nearest_dopant_A": 2.0}], "effective_polar_frequency_per_cm": 317, "ions'_part_of_the_permittivity_33": {"linear": 19.8, "between fields of ±1 MV/cm": 19.8}, "with_the_ions_clamped": {"e33_C_per_m2": 0.64, "C33_GPa": 446}, "ions'_part_of_e33_C_per_m2": {"linear": -1.68, "between strains of ±0.5%": -1.68}}}, "tetragonal (P4₂/nmc)": {"orientation": "It has its fourfold axis along the film's normal.", "mean_static_permittivity": {"r²SCAN+rVV10": 38.7, "r²SCAN": 34.8, "PBEsol": 41.1}, "static_permittivity_normal_to_the_film": {"r²SCAN+rVV10": 21.2, "r²SCAN": 21.0, "PBEsol": 22.7}, "static_permittivity's_principal_values": {"r²SCAN+rVV10": [21.2, 41.7, 53.2], "r²SCAN": [21.0, 39.7, 43.6], "PBEsol": [22.6, 45.2, 55.4]}, "mean_optical_permittivity": {"r²SCAN+rVV10": 4.88, "r²SCAN": 4.82, "PBEsol": 5.31}, "gap_eV": {"r²SCAN+rVV10": 4.52, "r²SCAN": 4.6, "PBEsol": 4.01, "HSE06": 5.68}, "lattice_constants_A": {"r²SCAN+rVV10": [5.163, 4.957, 5.201], "r²SCAN": [5.178, 4.969, 5.24], "PBEsol": [5.154, 4.951, 5.186]}, "share_of_Hf_and_Zr_with_eight_bonds_of_those_that_vacancies_allow": {"r²SCAN+rVV10": 0.88, "r²SCAN": 0.57, "PBEsol": 0.88}, "no_value": {"LDA": "The relaxation turned it, to have its fourfold axis in the film's plane."}, "what_explains_them_in_r²SCAN+rVV10": {"angles_deg": [90.8, 90.5, 90.0], "volume_per_cation_site_A3": 33.27, "density_g_per_cm3": 8.372, "by_element": {"Gd": {"coordination": 7.8, "bond_A": 2.344, "bader_charge_e": 2.22, "mean_born_charge_e": 4.05, "shift_against_O_pm_per_MV_per_cm": 0.54}, "Hf": {"coordination": 6.3, "bond_A": 2.112, "bader_charge_e": 2.72, "mean_born_charge_e": 5.24, "shift_against_O_pm_per_MV_per_cm": 0.67}, "Zr": {"coordination": 6.9, "bond_A": 2.156, "bader_charge_e": 2.7, "mean_born_charge_e": 5.4, "shift_against_O_pm_per_MV_per_cm": 0.59}, "O": {"coordination": 3.4, "bond_A": 2.145, "bader_charge_e": -1.36, "mean_born_charge_e": -2.66}}, "mean_stress_in_the_plane_GPa": -4.3, "anions'_mean_tetragonal_shift_along_a_b_c_A": [0.08, 0.01, 0.23], "vacancies'_and_guest_anions'_sites": [{"what": "anion vacancy", "bonded_sites": ["Hf", "Hf", "Hf", "Zr"], "nearest_dopant_A": 4.2}], "effective_polar_frequency_per_cm": 224, "ions'_part_of_the_permittivity_33": {"linear": 16.5, "between fields of ±1 MV/cm": 16.5}}}, "monoclinic (P2₁/c)": {"orientation": "It has its long axis (when stress-free) along the film's normal and its twofold axis in the film's plane.", "mean_static_permittivity": {"r²SCAN+rVV10": 17.4, "r²SCAN": 17.8, "PBEsol": 18.2, "LDA": 17.4}, "static_permittivity_normal_to_the_film": {"r²SCAN+rVV10": 15.3, "r²SCAN": 15.6, "PBEsol": 15.9, "LDA": 15.1}, "static_permittivity's_principal_values": {"r²SCAN+rVV10": [15.0, 18.3, 19.1], "r²SCAN": [15.2, 18.7, 19.4], "PBEsol": [15.6, 19.1, 20.0], "LDA": [14.9, 18.1, 19.2]}, "mean_optical_permittivity": {"r²SCAN+rVV10": 4.69, "r²SCAN": 4.66, "PBEsol": 5.08, "LDA": 5.1}, "gap_eV": {"r²SCAN+rVV10": 4.19, "r²SCAN": 4.26, "PBEsol": 3.73, "LDA": 3.68, "HSE06": 5.32}, "lattice_constants_A": {"r²SCAN+rVV10": [5.163, 4.957, 5.391], "r²SCAN": [5.178, 4.969, 5.421], "PBEsol": [5.154, 4.951, 5.397], "LDA": [5.109, 4.915, 5.345]}, "what_explains_them_in_r²SCAN+rVV10": {"angles_deg": [97.8, 90.1, 90.0], "volume_per_cation_site_A3": 34.17, "density_g_per_cm3": 8.151, "by_element": {"Gd": {"coordination": 6.7, "bond_A": 2.272, "bader_charge_e": 2.19, "mean_born_charge_e": 3.96, "shift_against_O_pm_per_MV_per_cm": 0.42}, "Hf": {"coordination": 6.5, "bond_A": 2.105, "bader_charge_e": 2.71, "mean_born_charge_e": 5.15, "shift_against_O_pm_per_MV_per_cm": 0.42}, "Zr": {"coordination": 6.5, "bond_A": 2.119, "bader_charge_e": 2.67, "mean_born_charge_e": 5.24, "shift_against_O_pm_per_MV_per_cm": 0.44}, "O": {"coordination": 3.3, "bond_A": 2.118, "bader_charge_e": -1.35, "mean_born_charge_e": -2.6}}, "mean_stress_in_the_plane_GPa": -9.8, "vacancies'_and_guest_anions'_sites": [{"what": "anion vacancy", "bonded_sites": ["Hf", "Hf", "Zr"], "nearest_dopant_A": 3.4}], "effective_polar_frequency_per_cm": 360, "ions'_part_of_the_permittivity_33": {"linear": 10.7, "between fields of ±1 MV/cm": 10.7}}}}, "changes": {"from": "Hf0.5Zr0.5O2 with Gd on 6.25% of the cation sites and compensating vacancies on 1.56% of the O sites, as a (001) film at 0% biaxial strain", "the polar phase's static permittivity normal to the film": {"r²SCAN+rVV10": -0.3, "r²SCAN": -0.6, "PBEsol": -0.4, "LDA": 0.2, "methods_agree_on_the_sign": "too close to tell"}, "the polar phase's e33, in C/m²": {"r²SCAN+rVV10": 0.47, "r²SCAN": 0.53, "PBEsol": 0.49, "LDA": 0.41, "methods_agree_on_the_sign": "yes"}, "the polar phase's d33 with its plane clamped, in pm/V": {"r²SCAN+rVV10": 1.43, "r²SCAN": 1.55, "PBEsol": 1.52, "LDA": 1.34, "methods_agree_on_the_sign": "yes"}, "the monoclinic phase's static permittivity normal to the film, with its long axis (when stress-free) along the film's normal and its twofold axis in the film's plane": {"r²SCAN+rVV10": -0.3, "r²SCAN": -0.4, "PBEsol": -0.4, "LDA": -0.3, "methods_agree_on_the_sign": "yes"}}, "r²SCAN+rVV10_structure_of_the_polar_phase": {"cell_A": [[10.327, 0.0, 0.0], [0.0, 9.913, 0.0], [0.001, 0.069, 10.33]], "fractional_positions": {"Gd": "0.9888 0.9958 0.9953; 0.7603 0.4949 0.7432", "Hf": "0.9839 0.9890 0.5012; 0.0197 0.7595 0.2499; 0.9849 0.4879 0.4967; 0.0148 0.2601 0.7495; 0.7348 0.7597 0.4957; 0.7342 0.2561 0.4992; 0.4983 0.7637 0.7406; 0.5147 0.7597 0.2482; 0.4860 0.4887 0.0040; 0.4864 0.4867 0.5036; 0.5171 0.2558 0.7526; 0.2666 0.9904 0.2482; 0.2349 0.7574 0.9999; 0.2321 0.7583 0.4969; 0.2332 0.2629 0.0045", "Zr": "0.0186 0.7555 0.7480; 0.9856 0.4894 0.9996; 0.0185 0.2606 0.2517; 0.7635 0.9850 0.7453; 0.7683 0.9929 0.2549; 0.7388 0.7670 0.0173; 0.7670 0.4905 0.2517; 0.7344 0.2597 0.0033; 0.4840 0.9918 0.9966; 0.4833 0.9928 0.4970; 0.5162 0.2594 0.2513; 0.2594 0.9925 0.7496; 0.2690 0.4870 0.7509; 0.2689 0.4915 0.2526; 0.2336 0.2578 0.5007", "O": "0.8586 0.8412 0.8696; 0.8797 0.8457 0.6223; 0.8727 0.8509 0.3770; 0.8778 0.8484 0.1340; 0.9396 0.5886 0.8188; 0.8208 0.5877 0.5457; 0.9400 0.5843 0.3087; 0.8096 0.5838 0.0535; 0.8746 0.3409 0.8776; 0.8816 0.3498 0.6217; 0.8689 0.3520 0.3761; 0.8817 0.3572 0.1277; 0.9313 0.0824 0.7927; 0.8108 0.0795 0.5590; 0.9370 0.0880 0.3216; 0.8089 0.0927 0.0797; 0.6164 0.8601 0.8713; 0.6260 0.8891 0.6231; 0.6172 0.8925 0.3752; 0.6292 0.9017 0.1272; 0.5840 0.6449 0.5947; 0.6866 0.6652 0.3144; 0.5690 0.6593 0.0715; 0.6148 0.3893 0.8792; 0.6259 0.3813 0.6199; 0.6208 0.3977 0.3762; 0.6309 0.3963 0.1276; 0.6779 0.1470 0.8284; 0.5670 0.1534 0.5745; 0.6823 0.1611 0.3232; 0.5603 0.1624 0.0696; 0.3643 0.8534 0.8716; 0.3763 0.8541 0.6188; 0.3673 0.8519 0.3709; 0.3845 0.8531 0.1210; 0.4543 0.5878 0.8234; 0.3265 0.5937 0.5739; 0.4385 0.5907 0.3259; 0.3201 0.5896 0.0702; 0.3700 0.3521 0.8760; 0.3826 0.3510 0.6264; 0.3721 0.3544 0.3782; 0.3808 0.3532 0.1268; 0.4328 0.0834 0.8143; 0.3146 0.0880 0.5682; 0.4350 0.0871 0.3172; 0.3153 0.0865 0.0659; 0.1226 0.8847 0.8670; 0.1307 0.8945 0.6201; 0.1193 0.8971 0.3746; 0.1397 0.8884 0.1289; 0.1930 0.6556 0.8192; 0.0709 0.6562 0.5668; 0.1865 0.6609 0.3205; 0.0643 0.6635 0.0661; 0.1214 0.3944 0.8761; 0.1322 0.3956 0.6271; 0.1216 0.3968 0.3763; 0.1346 0.4045 0.1270; 0.1778 0.1566 0.8286; 0.0653 0.1607 0.5680; 0.1883 0.1611 0.3195; 0.0711 0.1744 0.0785"}}, "notes_on_the_results": {"doubts": ["In r²SCAN the tetragonal cell has distorted with the cell's own period, and only 57% of the Hf and Zr that could have eight bonds keep them. That can halve its permittivity. The other methods are in a less distorted form."]}, "run_times": ["one phase's search with PET-MAD, and its r²SCAN+rVV10 relaxations in our DFT code, 3 runs (95 atoms): 1,037 to 1,419 s each on 4 vCPUs (AMD EPYC).", "one phase's search with PET-MAD, and its r²SCAN+rVV10 relaxations in our DFT code, 3 runs (95 atoms): 1,572 to 1,652 s each on 8 vCPUs (AMD EPYC).", "one phase's r²SCAN+rVV10 relaxations in our DFT code as a clamped film, with starts and steps from PET-MAD, 3 runs (95 atoms): 262 to 749 s each on 8 vCPUs (AMD EPYC 9755, Intel Xeon).", "r²SCAN+rVV10 relaxations and responses to fields and strains, for 3 phases, in our DFT code (95 atoms): 11,480 s on 16 vCPUs (Intel Xeon).", "the phases relaxed again in r²SCAN, in our DFT code, with steps from PET-MAD (95 atoms): 704 s on 8 vCPUs (AMD EPYC 9755).", "r²SCAN relaxations and responses to fields and strains, for 3 phases, in our DFT code (95 atoms): 1,564 s on 16 vCPUs (AMD EPYC 9R45).", "the phases relaxed again in PBEsol, in our DFT code, with steps from PET-MAD (95 atoms): 473 s on 8 vCPUs (Intel Xeon).", "PBEsol relaxations and responses to fields and strains, for 3 phases, in our DFT code (95 atoms): 1,626 s on 16 vCPUs (Intel Xeon).", "the phases relaxed again in LDA, in our DFT code, with steps from PET-MAD (95 atoms): 440 s on 8 vCPUs (Intel Xeon).", "LDA relaxations and responses to fields and strains, for 3 phases, in our DFT code (95 atoms): 1,208 s on 16 vCPUs (AMD EPYC).", "HSE06 single points in our DFT code, with a search for lower electronic states (95 atoms): 1,751 s on 16 vCPUs (Intel Xeon)."]}